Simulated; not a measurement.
{"formula": "Er2Si2O7", "space_group": "P2_1/c", "property": "Bader charges", "method": {"name": "r²SCAN, with Bader's analysis of the density", "program": "our DFT code", "known_error": "In our tests on ten compounds of lanthanides with 4f in the core, our DFT code's charge on the lanthanide was 0.03 to 0.08 e higher than VASP's, and no other element's differed by more."}, "notes": ["Sites are numbered by element in the order of the structure's list, and are given only where an element's atoms differ by 0.05 e or more.", "A Bader charge is not an oxidation state: in a salt it's usually smaller, and in an alloy it also counts how the atoms share the space.", "Our own script averages the atoms' charges, and gives any maximum of the density on a bond between two like atoms of a non-metal or metalloid to those atoms.", "The remaining notes are on the crystal's structure and ground state.", "Er is calculated as trivalent, with its 4f electrons held in the core, so their moment and levels are left out. Its PAW file is pslibrary's, regenerated with an added f projector that was set by agreement with VASP.", "The gap in r²SCAN is usually too narrow, but the 4f levels that are left out, above all Pr's and Tb's, can really lie inside a wide gap, and make the real one narrower still."], "structure": {"cell": {"a": 4.696, "b": 10.723, "c": 5.529, "beta": 96.13}, "sites": [["Er", "4e", 0.3895, 0.1508, 0.5929], ["Si", "4e", 0.1401, 0.6128, 0.3547], ["O", "2a", 0, 0, 0], ["O", "4e", 0.1194, 0.2034, 0.2544], ["O", "4e", 0.2955, 0.5512, 0.1316], ["O", "4e", 0.3778, 0.6836, 0.5405]], "relaxed_in": "r²SCAN", "starting_structure": "a measured one from the Crystallography Open Database"}, "values": {"mean_charges_e": {"Er": 2.27, "Si": 3.33, "O": -1.6}, "charges_of_unlike_sites_e": {"O1": -1.71, "O2": -1.58, "O3": -1.59, "O4": -1.58}, "mean_basin_volumes_Å3": {"Er": 13.1, "Si": 2.7, "O": 15.3}}, "ground_state": {"method": "r²SCAN", "program": "our DFT code", "energy_above_hull_meV_per_atom": 0, "magnetic_order_without_4f_moments": "none"}, "run_times": {"this_property": ["Our DFT code, r²SCAN single point with Bader charges (22 atoms, 144 k-points): 17 s on 16 vCPUs (AMD EPYC)."]}}